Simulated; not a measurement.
{"property": "XPS core-level shifts at a defect", "host": "monoclinic ZrO₂", "formula": "ZrO2", "space_group": "P2_1/c", "defect": "Ge on a site of Zr", "symbol": "Ge_Zr(0)", "charge": 0, "series": ["Core-level shifts of the host's atoms around a guest on a site of Zr in monoclinic ZrO₂"], "method": "Every value is calculated by DFT, and not measured, in the plane-wave PAW program VASP 6.6.1. The cell has 144 sites, on a lattice from r²SCAN in our DFT code, with one mean-value k-point, a cutoff of 410 eV, a finer grid for the density than usual and the PAW files Ge_d_GW, O and Zr_sv. The start is the lowest state of this charge in an earlier search of many sites, shapes and spins, in r²SCAN and HSE06. Its relaxation is in the meta-GGA r²SCAN, as a closed shell. That state's bonds, charges and core levels are used to choose at most three atoms, within 5.5 Å of the defect. On that structure, r²SCAN, the screened hybrid HSE06 and the GGA PBEsol give each one's binding energy as the difference of two total energies (ΔSCF), without and with a whole core hole. Its electron leaves the cell, the valence electrons relax, and the atoms and the other core electrons are held. The hole has no spin, and there is no spin–orbit coupling. Such an energy holds a constant of the PAW file, so only its shift is given, from a reference in the same supercell. Our own code aligns each cell with the perfect one by its far atoms' core levels, and takes out the potential of a charged defect's images, as Kumagai and Oba's point charges (Phys. Rev. B 89, 195205) in the crystal's calculated static permittivity. Bader charges are from critic2, with the smooth valence density summed in the whole density's basins, so they can differ from all-electron ones. The warm-ups start from neutral atoms' density, which in a charged cell draws a harmless warning from VASP's mixer (BRMIX).", "definitions": "A positive shift is to a higher binding energy. It's that between two peaks of one sample, with one Fermi level, in the limit of few defects. A defect that moves the Fermi level also moves all the peaks together, which isn't counted. A charged defect's own potential is counted, with no screening by free carriers or by a nearby defect of the other sign. The initial-state part is from the Kohn–Sham core level in the ground state, and the screening part is the rest, which is negative where the electrons screen the hole better than at the reference. The final state is the one that an SCF with a closed shell reached, and there are no satellites, widths or intensities. Few atoms lie beside a dilute defect, so a shift doesn't show that its peak could be seen. A small v is a vacancy.", "lab_check": "This method missed its lab check, whose mark was a mean miss of 25%. On 36 shifts of a host's atom with one or two known bonds changed, r²SCAN's mean miss was 0.63 eV, or 56% of the measured shifts' mean size (59% in HSE06 and 52% in PBEsol). Of the 34 that were measured at 0.3 eV or more, it gave 33 the right sign and 1 almost no shift, but it gave the smaller shift of Si–H in silicon the wrong sign. All are lines of O, C, Si, Ge or As, so no metal's line was checked, and none was measured at a lone defect in a bulk crystal. They are of the same bond at a surface, at an interface or in a film, where its strain, screening and charge differ. Our shift was too large in 13 of the 14 where our defect was charged (mostly O–H), and too small in 15 of the 22 where it was neutral. On 6 shifts between two forms of a guest, mostly in heavily doped or implanted samples, r²SCAN's mean miss was 2.55 eV (89%), with every sign right. Most of that miss is from two shifts in SiO₂ between forms of opposite charge, which it made about 2.5 times too large.", "known_error": "In our tests in r²SCAN, a cell about twice as large moved 35 shifts at 16 charged defects by a mean 0.02 eV (1.5% of their mean size) and at most 0.08, and 12 shifts at 6 neutral ones by a mean 0.04 eV (6%) and at most 0.15, at a deep defect in silicon. A cutoff of 600 eV with harder PAW files for the light elements moved 20 shifts by a mean 0.01 eV (0.7%). Like atoms' core levels in the perfect cells differ by up to 0.04 eV, and mostly by under 0.01, so a shift of under 0.1 eV means little. Searching 61 defects again, with three times the random moves, found a lower state at 7 of their 183 stable charges (4%).", "notes": ["Ge's own line isn't given, as this defect is the reference for Ge's other forms in this crystal."], "lines": [{"line": "O 1s", "atom": "O2", "which": "the O whose bonds the defect changes most, or one of several such, which is on or near a site of its own, 1.9 Å from the nearest part of the defect", "neighbours_in_r²SCAN": "1 Ge at 1.86 Å and 2 Zr at 2.08 to 2.19 Å", "Bader_charge_in_r²SCAN_e": -1.3, "against": "the line of O on the same kind of site in the perfect crystal", "shift_eV": {"r²SCAN": 0.27, "HSE06": 0.27, "PBEsol": 0.26}, "shift_from_the_mean_line_of_all_its_sites_eV": {"r²SCAN": 0.04, "HSE06": 0.02, "PBEsol": 0.03}, "agreement_between_methods": "The three methods agree on the sign. They span 0.01 eV, or 4% of their mean size.", "parts_in_r²SCAN_eV": {"initial_state": 0.22, "screening": 0.05}, "alignment_and_images_included_in_r²SCAN_eV": -0.1, "reference_sites_in_r²SCAN": [{"share": 0.5, "neighbours": "4 Zr at 2.15 to 2.27 Å", "Bader_charge_e": -1.36, "shift_from_the_mean_eV": 0.22}, {"is_this_atom's": true, "share": 0.5, "neighbours": "3 Zr at 2.05 to 2.16 Å", "Bader_charge_e": -1.3, "shift_from_the_mean_eV": -0.22}]}, {"line": "O 1s", "atom": "O8", "which": "of the O at and around the defect, the one with the largest initial-state shift, which is on or near a site of its own, 2.9 Å from the nearest part of the defect", "neighbours_in_r²SCAN": "3 Zr at 2.06 to 2.12 Å", "Bader_charge_in_r²SCAN_e": -1.3, "against": "the line of O on the same kind of site in the perfect crystal", "shift_eV": {"r²SCAN": -0.63, "HSE06": -0.67, "PBEsol": -0.6}, "shift_from_the_mean_line_of_all_its_sites_eV": {"r²SCAN": -0.41, "HSE06": -0.42, "PBEsol": -0.37}, "agreement_between_methods": "The three methods agree on the sign. They span 0.07 eV, or 11% of their mean size.", "parts_in_r²SCAN_eV": {"initial_state": -0.66, "screening": 0.03}, "alignment_and_images_included_in_r²SCAN_eV": -0.1, "reference_sites_in_r²SCAN": [{"is_this_atom's": true, "share": 0.5, "neighbours": "4 Zr at 2.15 to 2.27 Å", "Bader_charge_e": -1.36, "shift_from_the_mean_eV": 0.22}, {"share": 0.5, "neighbours": "3 Zr at 2.05 to 2.16 Å", "Bader_charge_e": -1.3, "shift_from_the_mean_eV": -0.22}]}, {"line": "Zr 3d", "atom": "Zr18", "which": "of the Zr at and around the defect, the one with the largest initial-state shift, which is on or near a site of its own, 3.8 Å from the nearest part of the defect", "neighbours_in_r²SCAN": "7 O at 2.04 to 2.29 Å", "Bader_charge_in_r²SCAN_e": 2.67, "against": "the line of Zr in the perfect crystal", "shift_eV": {"r²SCAN": 0.22, "HSE06": 0.23, "PBEsol": 0.2}, "agreement_between_methods": "The three methods agree on the sign. They span 0.03 eV, or 14% of their mean size.", "parts_in_r²SCAN_eV": {"initial_state": 0.25, "screening": -0.03}, "alignment_and_images_included_in_r²SCAN_eV": -0.1, "reference_sites_in_r²SCAN": [{"neighbours": "7 O at 2.05 to 2.27 Å", "Bader_charge_e": 2.67}]}], "structure_in_r²SCAN": {"shape": "One Ge lies on a 7-fold site of Zr, with 6 O at 1.86 to 2.18 Å.", "largest_force_eV_per_Å": 0.02, "triplet_above_the_closed_shell_at_this_structure_and_k_point_eV": 4.11, "nearest_and_most_shifted_atoms": {"columns": "atom, x, y and z (Å from the defect's middle), Bader charge (e), and initial-state shift (eV; O 1s and Zr 3d) from its own site in the perfect crystal, or for one of the defect's own atoms from its reference", "rows": ["Ge1 0.000 0.000 0.000 +2.47 –", "O2 1.530 1.047 0.159 -1.30 +0.22", "O3 0.906 -1.413 -0.868 -1.32 +0.21", "O4 0.636 -0.682 1.700 -1.30 +0.18", "O5 -0.772 1.102 -1.404 -1.32 +0.20", "O6 -1.540 -1.062 0.646 -1.33 +0.12", "O7 -1.167 1.488 1.084 -1.33 -0.02", "O8 -1.459 -1.350 -2.048 -1.30 -0.66", "Zr9 2.379 0.386 2.069 +2.66 -0.06", "Zr10 -0.529 -2.231 2.419 +2.67 +0.06", "Zr11 -2.323 2.478 -0.561 +2.67 +0.00", "Zr12 -2.779 0.380 2.029 +2.66 +0.01", "O13 1.166 1.867 2.796 -1.30 -0.04", "Zr14 0.254 -2.201 -2.813 +2.66 -0.21", "Zr15 -2.337 -2.643 -0.622 +2.68 -0.12", "O16 2.022 1.858 -2.482 -1.30 +0.03", "Zr17 -1.936 0.295 -3.188 +2.67 -0.19", "Zr18 2.705 -2.626 -0.574 +2.67 +0.25"]}, "primitive_cell_Å": ["5.1534 0.0000 -0.0098", "0.0000 5.2249 0.0000", "-0.8617 0.0000 5.2606"], "supercell_matrix": [[-1, -2, -1], [1, -2, 1], [-2, 1, 1]], "nearest_image_Å": 12.5}, "run_times": ["r²SCAN relaxation in VASP, with core levels and a triplet's single point (144 atoms): 1,751 s on 16 vCPUs (AMD EPYC).", "r²SCAN relaxation of the perfect cell in VASP, with core levels (144 atoms): 244 s on 16 vCPUs (Intel Xeon).", "r²SCAN single point in VASP, and its Bader charges in critic2, 2 runs (144 atoms): 326 to 491 s each on 16 vCPUs (AMD EPYC, Intel Xeon).", "r²SCAN single points without a core hole and with each, in VASP, from a semilocal warm-up, 3 runs (144 atoms): 432 to 616 s each on 16 vCPUs (AMD EPYC, Intel Xeon).", "HSE06 single point without a core hole, in VASP, from a semilocal warm-up, 2 runs (144 atoms): 681 to 803 s each on 16 vCPUs (Intel Xeon).", "HSE06 single point with a core hole, in VASP, from a semilocal warm-up, 6 runs (144 atoms): 877 to 1,675 s each on 16 vCPUs (AMD EPYC, Intel Xeon).", "PBEsol single points without a core hole and with each, in VASP, from a semilocal warm-up, 3 runs (144 atoms): 347 to 480 s each on 16 vCPUs (AMD EPYC, Intel Xeon).", "PBEsol single point without a core hole, in VASP, from a semilocal warm-up (144 atoms): 203 s on 16 vCPUs (AMD EPYC)."]}